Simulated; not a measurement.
{"formula": "KIn3Cr2O8(OH)6", "space_group": "R-3m", "property": "spin–orbit splittings at the band edges", "method": {"name": "r²SCAN with spin–orbit coupling", "program": "dft", "known_error": "In our tests on 11 semiconductors with no atom heavier than tellurium, r²SCAN's split-off energies were typically 5% under the measured ones (in Carrier and Wei, arXiv:cond-mat/0403409), while its gaps are usually too narrow, and its spin splittings have had only one test against measurement (Sakano et al., arXiv:1205.3005)."}, "notes": ["The bands, and so the gap, were made self-consistent with spin–orbit coupling, with no atom moved.", "The crystal has an inversion, which with time reversal keeps every level twofold, so no band's spins are split.", "The remaining notes are on the crystal's structure and ground state.", "In a chromate or an alkali metal's vanadate, the gap in r²SCAN can be too wide, as four were by 15 to 23% in our tests."], "values": {"r²SCAN_gap_without_the_coupling_eV": 2.94, "r²SCAN_gap_with_the_coupling_eV": 2.93, "valence_top_at": "Γ", "conduction_bottom_at": "Γ", "valence_spin_splitting_meV": 0, "valence_spin_splitting_coefficient_α_eV_Å": 0, "conduction_spin_splitting_meV": 0, "conduction_spin_splitting_coefficient_α_eV_Å": 0}, "structure": {"cell": {"a": 7.824, "c": 17.673}, "sites": [["K", "3a", 0, 0, 0], ["In", "9d", 0.5, 0, 0.5], ["Cr", "6c", 0, 0, 0.3169], ["O", "6c", 0, 0, 0.4087], ["O", "18h", 0.1139, 0.8861, 0.7157], ["O", "18h", 0.127, 0.873, 0.1327], ["H", "18h", 0.1385, 0.8615, 0.5519]], "relaxed_in": "r²SCAN", "starting_structure": "a calculated one from the Materials Cloud three-dimensional crystals database, as copied in the data set Massive Atomic Diversity"}, "ground_state": {"method": "r²SCAN", "program": "dft", "energy_above_hull_meV_per_atom": 0, "magnetic_order": "none"}, "notes_on_the_results": {"notes": ["Without the coupling, neither edge is a threefold level that lies clear of the other bands, so no split-off energy is given."]}, "run_times": {"this_property": ["r²SCAN+SOC single point with band energies (26 atoms, 3×3×3 k-mesh, with a search for the band edges over many further k-points): 17 s on 16 vCPUs (AMD EPYC)."]}}